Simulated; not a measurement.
{"film": "amorphous SiO₂", "guest": "Pb", "method": "Plane-wave PAW DFT in our DFT code, at Γ, in fixed periodic cells with one added atom of the guest. Many starts were proposed by a learned potential, and r²SCAN found every structure here, with a cutoff of 330 eV, coarse grids and a held total spin. Energies are single points at those structures, with a free spin and the program's search for lower electronic states, in r²SCAN, r²SCAN+rVV10 and PBEsol at 570 eV, and in HSE06 and DD-PBE0 at 510 eV. (The cutoffs are smooth, and the program's warnings quote their upper ends, 10% higher.) Another method may prefer another site, spin or path than r²SCAN's. DD-PBE0 is PBE0 with 1/ε∞ of exact exchange, here 0.47. A full shell with a wide gap was tested for a magnetic state only in r²SCAN. There is no spin–orbit coupling, and no thermal or zero-point term. A cell's highest filled and lowest empty Kohn–Sham levels are given where they lie at the guest, shifted for its images, which can put them outside the gap.", "cells": "The film is modelled by 6 periodic cells, with no surface, which were chosen from 12 for a low energy, a wide gap and few dangling bonds. First the learned potential PET-MAD-S 1.6 quenched them from the melt at a median rate of about 80 K/ps, with springs to keep hot anions from pairing. r²SCAN, in an earlier build of our DFT code, then aged each by keeping whichever of over 100 local disturbances lowered it, and r²SCAN+rVV10 relaxed it to zero stress. This record uses 4 of them.", "check_against_measurements": "We found no measured energy of solution or charge level to check these against. Ten ions' bonds in silica, two silicate glasses and As₂Se₃ were a mean of 3.7% from those in X-ray absorption, and mostly too long, which missed our mark of 3%. The measured ions have compensating charges nearby, which these lack, and six are in a glass of another composition.", "known_errors": "Cells scatter by a median 0.14 eV, and in 10 trials another seed's first search moved the stablest energy by a mean of 0.15 eV (each about 6% of a typical one), and at worst by 0.65 eV. In cells four times as large, 9 energies at charge +1 moved by a mean of 0.02 eV (about 1%), 16 at +2 by 0.10 eV (2%), and 10 at higher charges by 0.25 eV (5%), and at worst by 0.53 eV. About a tenth of charged sites have a potential that is centred away from the guest, and can be further off. VASP's r²SCAN, at the same structures, differed from 21 energies of solution by a mean of 0.04 eV (1.5%). A search twice as hard found a site over 0.1 eV lower for 16 of 81 charges, and ended that much higher for 3. Real films have rarer and deeper sites, and other defects, than a few small cells do, and their density may differ.", "film_alone": {"atoms_in_a_cell": {"O": 72, "Si": 36}, "density_g_per_cm3": 2.24, "r²SCAN_permittivity_at_Γ_as_a_median_of_three_cells": {"static": 3.82, "optical": 2.14}, "gap_at_Γ_eV": {"r²SCAN": 6.39, "r²SCAN+rVV10": 6.27, "PBEsol": 5.66, "HSE06": 7.5, "DD-PBE0": 10.58}}, "definitions": "An energy of solution is that of moving one atom from its own crystal (fcc Pb, relaxed in each semilocal method on a dense mesh), or from the vacuum, to the lowest site found in a cell. Any electrons go to or from the middle of that method's gap. A real contact sets another Fermi level, and each eV higher adds the charge × 1 eV, so a negative energy needn't mean that the metal dissolves. A charge is the whole cell's, and needn't be the guest's oxidation state. Its images are corrected by Kumagai and Oba's scheme. Charges from 0 to +3 were tried. A learned potential relaxed over 100 starts in a cell, in its voids and its bonds, and at each charge r²SCAN relaxed the lowest few and some others. In cell 4 r²SCAN also started from low sites found there for Mg. The guest replaces no atom, so a slow reaction with the film could end lower. A charge has values only if r²SCAN leaves no loose electron, hole or spin in the film in at least half of the cells, though the film's own bonds may take up or give a pair of electrons. A level under 0 or over the gap lies in a band. Two of the film's atoms count as bonded up to 0.33 Å over their covalent radii's sum, unless both are Si, Ge, B or P and they share two or more N, O or C neighbours. A bond is listed as broken or made only if their distance also changes by over 0.5 Å, and a metal's contacts with metals, Si or Ge aren't listed.", "stablest_charge_at_mid-gap": {"r²SCAN": "+1", "r²SCAN+rVV10": "+1", "PBEsol": "+1", "HSE06": "+1", "DD-PBE0": "+1"}, "its_mean_energy_of_solution_eV": {"from_its_crystal": {"r²SCAN": 1.6, "r²SCAN+rVV10": 1.43, "PBEsol": 1.96}, "from_the_free_atom": {"r²SCAN": -1.22, "r²SCAN+rVV10": -1.67, "PBEsol": -1.38, "HSE06": -1.21, "DD-PBE0": -1.5}}, "references'_moments_μB": {"the_free_atom": 2.0}, "mean_charge_levels_over_the_valence_edge_eV": {"r²SCAN": {"+2/+1": 2.6, "+1/0": 4.02}, "r²SCAN+rVV10": {"+2/+1": 2.62, "+1/0": 4.03}, "PBEsol": {"+2/+1": 2.53, "+1/0": 3.66}, "HSE06": {"+2/+1": 3.43, "+1/0": 4.86}, "DD-PBE0": {"+2/+1": 5.17, "+1/0": 6.79}}, "methods_agree_on": {"the_stablest_charge": true, "the_sign_from_its_crystal": true, "the_sign_from_the_free_atom": true}, "by_charge": {"0": {"mean_from_its_crystal_eV": {"r²SCAN": 2.42, "r²SCAN+rVV10": 2.33, "PBEsol": 2.79}, "mean_from_the_free_atom_eV": {"r²SCAN": -0.39, "r²SCAN+rVV10": -0.77, "PBEsol": -0.56, "HSE06": -0.11, "DD-PBE0": 0.0}, "r²SCAN_lowest_sites": {"cell 1": {"from_its_crystal_eV": 2.51, "film's_bonds_changed": "none", "neighbours_Å": "none (the nearest is O at 2.81)", "guest's_Bader_charge_e": 0.14, "cell's_moment_μB": 2.0, "guest's_Hirshfeld_moment_μB": 1.52, "highest_filled_level": {"over_the_film's_valence_edge_eV": 4.82, "share_on_the_guest": 0.7}, "lowest_empty_level": {"over_the_film's_valence_edge_eV": 6.14, "share_on_the_guest": 0.56}, "atoms_within_3.6_Å_of_the_guest_xyz": "O 2.31 1.59 -0.18; O -2.60 -0.98 -0.92; O 2.22 1.12 2.31; O 1.75 1.07 -2.82; O -3.31 1.32 0.14"}, "cell 2": {"from_its_crystal_eV": 2.55, "film's_bonds_changed": "none", "neighbours_Å": "none (the nearest is O at 2.87)", "guest's_Bader_charge_e": 0.13, "cell's_moment_μB": 2.0, "guest's_Hirshfeld_moment_μB": 1.55, "highest_filled_level": {"over_the_film's_valence_edge_eV": 4.58, "share_on_the_guest": 0.74}, "lowest_empty_level": {"over_the_film's_valence_edge_eV": 5.48, "share_on_the_guest": 0.65}, "atoms_within_3.6_Å_of_the_guest_xyz": "O 0.85 -1.20 -2.47; O -0.88 3.15 0.64; O -3.00 1.70 0.47; O -0.84 -3.13 -1.53"}, "cell 3": {"from_its_crystal_eV": 2.35, "film's_bonds_changed": {"broken": {"Si–O": 1}}, "neighbours_Å": "O 2.19, Si 2.75", "guest's_Bader_charge_e": 1.0, "cell's_moment_μB": 0, "highest_filled_level": {"over_the_film's_valence_edge_eV": 2.46, "share_on_the_guest": 0.32}, "lowest_empty_level": {"over_the_film's_valence_edge_eV": 4.94, "share_on_the_guest": 0.61}, "atoms_within_3.6_Å_of_the_guest_xyz": "O -1.86 -1.06 0.43; Si -1.90 1.50 -1.31; O -1.52 0.68 2.30; Si -2.64 -0.39 1.63; O 2.50 -1.13 -2.12"}, "cell 4": {"from_its_crystal_eV": 2.27, "film's_bonds_changed": {"broken": {"Si–O": 1}}, "neighbours_Å": "O 2.16, O 2.58, Si 2.76", "guest's_Bader_charge_e": 0.98, "cell's_moment_μB": 0, "highest_filled_level": {"over_the_film's_valence_edge_eV": 2.52, "share_on_the_guest": 0.33}, "lowest_empty_level": {"over_the_film's_valence_edge_eV": 5.51, "share_on_the_guest": 0.54}, "atoms_within_3.6_Å_of_the_guest_xyz": "O -0.74 -2.02 0.13; O 1.66 -0.89 1.77; Si 1.40 -1.25 -2.02; Si -0.86 -3.05 1.32; O -0.60 1.36 -3.16; O -2.62 1.73 -1.67"}}}, "+1": {"mean_from_its_crystal_eV": {"r²SCAN": 1.6, "r²SCAN+rVV10": 1.43, "PBEsol": 1.96}, "mean_from_the_free_atom_eV": {"r²SCAN": -1.22, "r²SCAN+rVV10": -1.67, "PBEsol": -1.38, "HSE06": -1.21, "DD-PBE0": -1.5}, "r²SCAN_lowest_sites": {"cell 1": {"from_its_crystal_eV": 1.6, "charge_correction_in_that_eV": 0.41, "film's_bonds_changed": "none", "neighbours_Å": "O 2.61", "guest's_Bader_charge_e": 0.89, "cell's_moment_μB": 1.0, "guest's_Hirshfeld_moment_μB": 0.74, "highest_filled_level": {"over_the_film's_valence_edge_eV": 2.91, "share_on_the_guest": 0.68}, "lowest_empty_level": {"over_the_film's_valence_edge_eV": 4.33, "share_on_the_guest": 0.58}, "atoms_within_3.6_Å_of_the_guest_xyz": "O 1.61 1.04 1.77; O 0.52 -2.70 -0.01; O -1.57 -2.07 -1.42; O -2.82 0.05 -0.97; O -0.51 2.97 0.54; O -0.43 0.16 3.32; O -1.56 1.98 -2.34; O 2.76 -1.90 0.84; Si 1.16 0.44 3.25; Si -0.65 -3.32 -0.94; O 0.73 1.19 -3.29"}, "cell 2": {"from_its_crystal_eV": 1.56, "charge_correction_in_that_eV": 0.43, "film's_bonds_changed": "none", "neighbours_Å": "O 2.54, O 2.63", "guest's_Bader_charge_e": 0.85, "cell's_moment_μB": 1.0, "guest's_Hirshfeld_moment_μB": 0.8, "highest_filled_level": {"over_the_film's_valence_edge_eV": 2.77, "share_on_the_guest": 0.75}, "lowest_empty_level": {"over_the_film's_valence_edge_eV": 4.5, "share_on_the_guest": 0.69}, "atoms_within_3.6_Å_of_the_guest_xyz": "O -1.42 -1.53 1.46; O 1.45 -0.25 2.18; O -2.02 -0.73 -1.76; O 2.03 0.70 -1.99; O -0.37 1.12 -2.80; O 3.16 0.51 0.45; Si 2.98 -0.56 1.64; Si -1.45 -0.04 -3.15"}, "cell 3": {"from_its_crystal_eV": 1.62, "charge_correction_in_that_eV": 0.43, "film's_bonds_changed": "none", "neighbours_Å": "O 2.65", "guest's_Bader_charge_e": 0.89, "cell's_moment_μB": 1.0, "guest's_Hirshfeld_moment_μB": 0.78, "highest_filled_level": {"over_the_film's_valence_edge_eV": 2.62, "share_on_the_guest": 0.73}, "lowest_empty_level": {"over_the_film's_valence_edge_eV": 4.16, "share_on_the_guest": 0.6}, "atoms_within_3.6_Å_of_the_guest_xyz": "O 1.06 0.51 2.37; O -2.58 0.86 -0.81; O -2.11 1.31 1.63; O 2.18 -1.86 -0.82; O 1.64 -0.56 -2.90; Si -3.27 0.62 0.70; O 1.24 2.87 1.40; O 3.22 0.61 -1.26; Si 2.86 -0.83 -1.89"}, "cell 4": {"from_its_crystal_eV": 1.61, "charge_correction_in_that_eV": 0.41, "film's_bonds_changed": "none", "neighbours_Å": "O 2.63, O 2.65", "guest's_Bader_charge_e": 0.88, "cell's_moment_μB": 1.0, "guest's_Hirshfeld_moment_μB": 0.79, "highest_filled_level": {"over_the_film's_valence_edge_eV": 2.64, "share_on_the_guest": 0.74}, "lowest_empty_level": {"over_the_film's_valence_edge_eV": 4.11, "share_on_the_guest": 0.62}, "atoms_within_3.6_Å_of_the_guest_xyz": "O 1.77 0.55 1.87; O -1.76 0.97 1.72; O -2.71 0.53 -0.55; O 3.11 -0.97 0.36; Si -2.97 1.48 0.74; O 2.42 -1.39 -2.11; O 1.43 1.88 -2.68"}}}, "+2": {"mean_from_its_crystal_eV": {"r²SCAN": 2.19, "r²SCAN+rVV10": 1.95, "PBEsol": 2.26}, "mean_from_the_free_atom_eV": {"r²SCAN": -0.62, "r²SCAN+rVV10": -1.15, "PBEsol": -1.09, "HSE06": -0.89, "DD-PBE0": -1.39}, "r²SCAN_lowest_sites": {"cell 1": {"from_its_crystal_eV": 2.21, "charge_correction_in_that_eV": 1.65, "film's_bonds_changed": "none", "neighbours_Å": "O 2.56, O 2.61, O 2.62", "guest's_Bader_charge_e": 1.57, "cell's_moment_μB": 0, "lowest_empty_level": {"over_the_film's_valence_edge_eV": 2.79, "share_on_the_guest": 0.58}, "atoms_within_3.6_Å_of_the_guest_xyz": "O -0.68 2.25 1.00; O 1.57 0.35 2.05; O 1.29 2.21 -0.54; O 0.57 0.33 -2.64; O -1.60 1.26 -1.80; O -2.86 -0.61 -0.44; O 2.79 0.30 -1.49; O -1.61 -2.71 -1.02; Si -3.04 0.88 -1.07; Si 0.49 3.29 0.41; O 0.52 -3.34 0.35; Si -0.60 1.36 -3.12; Si 2.87 1.79 -0.82; Si 2.06 -0.32 -2.82; O -0.51 -0.63 3.47"}, "cell 2": {"from_its_crystal_eV": 2.25, "charge_correction_in_that_eV": 1.66, "film's_bonds_changed": "none", "neighbours_Å": "O 2.60, O 2.62", "guest's_Bader_charge_e": 1.57, "cell's_moment_μB": 0, "lowest_empty_level": {"over_the_film's_valence_edge_eV": 3.11, "share_on_the_guest": 0.53}, "atoms_within_3.6_Å_of_the_guest_xyz": "O 2.10 0.84 1.29; O 1.94 -1.20 -1.29; O 0.76 0.72 -2.52; O -1.21 -2.44 -0.19; O -0.25 1.45 2.31; O -2.29 0.26 1.51; O -0.29 2.65 -1.25; O 0.71 -2.47 1.52; O -2.82 1.00 -0.99; Si 1.36 1.72 2.48; Si 1.89 -0.44 -2.76; Si -3.41 0.20 0.28; Si -0.15 2.06 -2.77; Si -1.68 0.85 2.93; Si -0.16 -3.46 0.52"}, "cell 3": {"from_its_crystal_eV": 2.23, "charge_correction_in_that_eV": 1.63, "film's_bonds_changed": "none", "neighbours_Å": "O 2.45, O 2.59, O 2.64", "guest's_Bader_charge_e": 1.58, "cell's_moment_μB": 0, "lowest_empty_level": {"over_the_film's_valence_edge_eV": 2.99, "share_on_the_guest": 0.6}, "atoms_within_3.6_Å_of_the_guest_xyz": "O -1.14 -2.09 -0.59; O -2.27 0.76 -0.98; O -1.09 1.09 2.15; O -0.38 0.87 -2.63; O -0.30 2.80 0.29; O -0.37 -1.29 2.50; O 1.10 -2.08 -1.85; Si -1.80 1.62 -2.31; Si -0.37 -2.79 -1.87; Si -0.91 2.71 1.84; Si -0.86 -0.01 3.39; O -3.30 -1.17 0.30"}, "cell 4": {"from_its_crystal_eV": 2.07, "charge_correction_in_that_eV": 1.63, "film's_bonds_changed": "none", "neighbours_Å": "O 2.49, O 2.67, O 2.70", "guest's_Bader_charge_e": 1.58, "cell's_moment_μB": 0, "lowest_empty_level": {"over_the_film's_valence_edge_eV": 2.6, "share_on_the_guest": 0.59}, "atoms_within_3.6_Å_of_the_guest_xyz": "O -0.90 -0.91 2.14; O -2.32 -0.93 -0.95; O 2.69 0.15 0.24; O -1.52 1.16 -2.12; O 1.06 1.55 -2.15; O -1.65 1.90 1.49; O 0.81 2.60 1.11; O 1.76 -1.98 1.30; O 0.17 -3.30 -0.34; Si -0.33 2.43 2.26; O 0.25 1.17 3.14; Si -0.37 2.27 -2.50; Si 3.05 -0.94 1.45; Si -2.71 0.01 -2.26"}}}}, "charges_with_no_value": {"+3": "In r²SCAN a hole lies in the film, or in a new bond between its anions, in most or all of the cells."}, "run_times": ["the guest's starting places, by geometry alone, 4 runs: 10 to 13 s each on 4 vCPUs (AMD EPYC).", "relaxations with a learned potential, and not DFT, 32 runs (109 atoms): 5 to 29 s each on one shared H100.", "relaxations at each charge, in r²SCAN at the searches' cutoff, in our DFT code, 4 runs (109 atoms): 1,620 to 2,947 s each on 8 vCPUs (AMD EPYC).", "single points in r²SCAN, then r²SCAN+rVV10, then PBEsol, with the search for lower states, in our DFT code, 16 runs (108 to 109 atoms): 39 to 721 s each on 8 vCPUs (AMD EPYC).", "single points in HSE06, then DD-PBE0, with the search for lower states, in our DFT code, 16 runs (108 to 109 atoms): 13 to 33 s each on one H200.", "relaxations of the film with the guest taken out, in r²SCAN at the searches' cutoff, in our DFT code, 4 runs (108 atoms): 127 to 201 s each on 4 vCPUs (AMD EPYC).", "relaxations at each charge, in r²SCAN at the searches' cutoff, in our DFT code, 3 runs (109 atoms): 109 to 143 s each on 4 vCPUs (AMD EPYC 9755).", "the free atom in r²SCAN, in our DFT code (1 atoms): 520 s on 8 vCPUs (AMD EPYC).", "the free atom in r²SCAN+rVV10, in our DFT code (1 atoms): 533 s on 8 vCPUs (AMD EPYC).", "the free atom in PBEsol, in our DFT code (1 atoms): 472 s on 8 vCPUs (AMD EPYC).", "the free atom in HSE06, in our DFT code (1 atoms): 110 s on 8 vCPUs (AMD EPYC).", "the free atom in DD-PBE0, in our DFT code (1 atoms): 104 s on 8 vCPUs (AMD EPYC).", "the guest's own crystal, relaxed in r²SCAN, in our DFT code (1 atoms): 16 s on 8 vCPUs (AMD EPYC).", "the guest's own crystal, relaxed in r²SCAN+rVV10, in our DFT code (1 atoms): 16 s on 8 vCPUs (AMD EPYC).", "the guest's own crystal, relaxed in PBEsol, in our DFT code (1 atoms): 12 s on 8 vCPUs (AMD EPYC)."]}